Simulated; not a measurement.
{"material": "amorphous As₂₁Se₇₉", "family": "infrared chalcogenide glasses", "design": {"base": "Se", "second": "As", "second_percent": 21, "third": null, "third_percent": 0, "fourth": null, "fourth_percent": 0}, "nominal_atomic_percent": {"As": 21.0, "Se": 79.0}, "method": "One cell of this glass, which learned potentials quenched from the melt and DFT then relaxed. One cell's values scatter about the glass's. The melts were cooled under a load, which was chosen to bring six trial glasses near their measured densities. So fast a quench leaves more disorder than a real glass has, and the composition may really crystallise or unmix. The cells were relaxed in r²SCAN+rVV10 at one k-point, without spin, first by VASP and then more tightly by our DFT code, which moved this cell's atoms by up to 0.16 Å. The density, the neighbours, the spectrum and HSE06's levels are our DFT code's, of the cells as it left them. The moduli, the formation energy and any dielectric constant are VASP's, of the cells as VASP had left them. A cell counts as relaxed if no force is over 0.15 eV/Å. A learned potential proposes how the ions follow a strain or a field, and directions in which it slides are pinned. That can leave one cell's modulus a fifth too high. The moduli are Voigt's averages, an upper bound. Neighbours are counted within 0.4 Å of the sum of their covalent radii but not across four-membered rings, and their means are over the atoms. The mean bond length averages each kind of bond's median. The formation energy is from the elements' crystals and molecules, whose runs had their own cutoff and k-meshes, with no correction. The electrons' responses are plain r²SCAN's. The spectrum is our DFT code's, of independent electrons on a 2×2×2 mesh, with the empty bands raised by HSE06's shift. Tauc's line is fitted where α is 100,000 to 400,000 per cm. The index is at 1550 nm, from that spectrum alone. The index leaves out the defects' absorption, below the Tauc gap or under 0.25 eV in r²SCAN. From that cut up to the foot of the range of Tauc's fit, or to 0.2 eV above the cut if that is higher, ε₂ is capped by a curve of Tauc's form, (1 − cut/E)², which is scaled to meet the spectrum there, so that ε₂ falls to zero with no step. That shape is a choice. The cut, and the share of ε₂ that the cap keeps, are the whole glass's. A nearly gapless cell's index can be a fifth from the others'. In plain r²SCAN this cell's gap is 0.30 eV at Γ, but 0.12 eV on the spectrum's mesh, so a gap at Γ overstates its band gap.", "check_against_measurements": {"summary": "Against measurements on chalcogenide films and glasses, this method's mean error, and its root-mean-square error in a change, were: density 3% low and 4% (32 cases, and 1 with no value); Young's modulus 14% low and 20% (32 cases); index 7% high and 11% (18 cases); dielectric constant κ 4% high and 24% (8 cases, and 2 with no value); Tauc gap 22% low and 29% (27 cases). Over amorphous materials of all sorts, they were 1% high and 2% for 50 bond lengths, and 1% high and 13% for 53 coordination numbers. Between like materials the Tauc gap did no better than predicting no change. There were too few cases to judge dielectric constant κ. No formation energy or thermal conductivity was compared. The check didn't have the cap on the spectrum, or our DFT code's relaxation, spectra and levels, so the errors with those are untested.", "properties": {"density": {"bar": "met", "least_change_taken_as_resolved": "10%"}, "Young's modulus": {"bar": "missed, with an error in a change of 20%, against a bar of 13% and 44% for predicting no change", "least_change_taken_as_resolved": "22%"}, "refractive index": {"bar": "missed, with an error in a change of 11%, against a bar of 3.5% and 22% for predicting no change", "least_change_taken_as_resolved": "13%"}, "mean bond length": {"bar": "missed, with an error in a change of 2.7% among films, against a bar of 2% and 22% for predicting no change", "least_change_taken_as_resolved": "4%"}, "mean coordination number": {"bar": "missed, with an error in a change of 13% (15% among films), against a bar of 10% and 69% for predicting no change", "least_change_taken_as_resolved": "17%"}}, "failed": {"Tauc gap, between like materials": "an error in a change of 29%, against a bar of 9% and 24% for predicting no change"}}, "atoms_in_the_cell": {"As": 22, "Se": 81}, "density_g_per_cm3": 4.246, "youngs_modulus_gpa": null, "mean_coordination": 2.214, "mean_bond_length_angstrom": 2.395, "formation_energy_ev_per_atom": 0.031, "refractive_index": 2.701, "tauc_gap_ev": 1.455, "bulk_modulus_gpa": null, "shear_modulus_gpa": null, "hse06_gap_between_levels_at_gamma_ev": 0.417, "failures": ["It gave no response to a field. As VASP had left it, its gap in r²SCAN is under 0.25 eV, which is too narrow for a finite field."], "structure_from_the_learned_potential": {"cubic_cell_side_angstrom": 14.608, "positions_angstrom": {"As": [[7.272, 8.507, 7.886], [5.663, 5.86, 4.947], [7.427, 11.324, 0.123], [8.745, 7.824, 1.492], [12.584, 5.113, 9.333], [2.683, 9.385, 13.878], [3.572, 3.245, 9.279], [2.191, 0.082, 12.46], [13.037, 12.632, 10.58], [0.979, 10.429, 10.989], [11.458, 0.276, 3.311], [5.741, 2.809, 12.846], [4.791, 11.804, 2.445], [8.021, 3.36, 6.037], [10.588, 2.467, 8.043], [0.966, 9.155, 4.992], [4.383, 5.804, 14.188], [4.722, 0.108, 0.257], [0.211, 0.141, 4.273], [6.39, 5.408, 8.661], [11.833, 10.03, 12.436], [4.261, 9.751, 6.453]], "Se": [[7.356, 2.607, 3.857], [10.647, 5.464, 0.021], [8.028, 13.523, 2.673], [8.172, 2.405, 12.755], [0.561, 8.11, 13.521], [12.675, 6.552, 0.396], [1.971, 12.449, 6.025], [7.113, 0.013, 6.667], [7.268, 10.567, 9.079], [1.182, 2.345, 12.02], [4.502, 8.002, 13.211], [1.417, 5.593, 1.792], [2.114, 4.254, 5.214], [1.542, 1.403, 7.312], [2.423, 11.406, 2.226], [9.944, 11.939, 5.98], [8.251, 0.191, 12.009], [4.566, 5.694, 7.1], [12.809, 7.37, 6.595], [11.914, 6.635, 4.556], [5.184, 6.568, 10.448], [14.325, 10.836, 0.311], [3.063, 0.902, 9.078], [7.661, 12.451, 5.831], [6.458, 9.115, 5.666], [5.201, 6.247, 1.843], [14.42, 4.851, 0.357], [11.056, 12.23, 11.87], [6.448, 5.176, 13.135], [9.632, 8.528, 7.372], [12.915, 3.132, 8.077], [13.736, 2.119, 4.938], [8.261, 8.791, 12.424], [6.294, 14.262, 8.803], [9.337, 5.541, 2.001], [0.527, 7.187, 6.289], [7.615, 11.06, 12.344], [7.99, 5.726, 5.411], [3.011, 3.685, 11.633], [4.267, 8.336, 9.102], [6.361, 8.257, 1.855], [11.559, 8.645, 3.416], [0.508, 3.787, 3.56], [8.081, 13.652, 0.321], [1.267, 10.463, 7.006], [4.761, 14.195, 2.729], [2.019, 12.195, 10.014], [10.688, 9.923, 14.582], [3.12, 2.196, 5.698], [11.612, 13.579, 8.85], [10.619, 1.648, 1.456], [13.644, 13.192, 5.782], [12.549, 4.368, 11.685], [9.251, 8.976, 3.545], [12.533, 2.086, 0.206], [0.454, 11.916, 12.926], [10.282, 10.702, 7.98], [2.334, 0.12, 0.272], [1.139, 6.252, 12.285], [5.005, 10.355, 9.941], [10.242, 12.79, 2.978], [5.046, 11.621, 0.021], [4.457, 0.237, 11.914], [0.451, 5.078, 9.044], [8.486, 0.048, 9.715], [13.392, 10.394, 9.78], [5.235, 2.491, 0.581], [5.963, 3.17, 9.494], [9.669, 4.296, 9.122], [5.231, 3.556, 4.033], [12.178, 11.54, 0.878], [12.444, 0.918, 12.793], [10.254, 8.678, 11.207], [13.338, 14.603, 7.674], [1.112, 7.056, 10.024], [2.687, 9.147, 1.684], [13.489, 14.06, 2.361], [4.354, 12.031, 5.696], [10.301, 2.973, 5.617], [3.246, 8.436, 4.709], [11.21, 2.47, 11.473]]}}, "structure_relaxed_by_dft": {"cubic_cell_side_angstrom": 14.654, "positions_angstrom": {"As": [[7.095, 8.565, 7.858], [5.739, 5.785, 4.931], [7.457, 11.052, 14.377], [8.714, 7.865, 1.536], [11.76, 4.836, 9.645], [3.695, 9.938, 13.79], [3.48, 3.28, 9.428], [1.959, 0.419, 12.791], [13.291, 12.806, 10.521], [1.144, 10.473, 11.165], [11.513, 0.038, 3.304], [5.599, 2.817, 13.027], [4.744, 12.107, 2.962], [8.233, 3.279, 5.859], [10.739, 2.186, 7.758], [0.896, 9.127, 5.011], [4.616, 6.194, 14.179], [4.476, 0.258, 0.6], [0.285, 0.265, 4.042], [6.187, 5.529, 8.728], [12.117, 10.211, 12.455], [4.31, 9.718, 6.305]], "Se": [[7.586, 2.678, 3.653], [9.983, 5.202, 14.634], [8.159, 13.315, 2.418], [7.933, 2.047, 12.775], [0.605, 8.183, 13.609], [11.848, 6.541, 14.553], [1.824, 12.553, 5.825], [7.564, 14.472, 6.196], [6.566, 10.779, 8.606], [1.085, 2.726, 12.345], [5.415, 8.271, 13.338], [0.385, 7.148, 1.126], [2.367, 4.064, 5.37], [1.719, 1.225, 7.496], [2.554, 11.605, 2.142], [10.151, 11.632, 6.041], [7.61, 14.585, 11.802], [4.513, 5.693, 7.036], [12.788, 7.469, 6.67], [11.971, 6.684, 4.618], [4.669, 6.465, 10.388], [14.541, 10.769, 0.334], [3.03, 0.925, 9.52], [7.869, 12.143, 5.772], [6.464, 8.933, 5.535], [5.193, 6.454, 1.912], [13.748, 5.275, 0.705], [11.303, 12.413, 11.829], [6.563, 5.124, 13.325], [9.508, 8.443, 7.631], [12.906, 3.136, 8.408], [13.845, 2.342, 4.546], [8.698, 8.672, 12.038], [6.459, 0.015, 8.205], [9.078, 5.594, 2.155], [0.48, 7.26, 6.476], [7.982, 10.927, 12.015], [8.028, 5.698, 5.547], [3.013, 3.875, 11.794], [3.748, 8.479, 9.609], [6.371, 8.427, 2.076], [11.744, 8.631, 3.318], [0.981, 3.503, 3.548], [8.197, 13.348, 0.07], [1.283, 10.567, 6.906], [4.565, 14.503, 3.075], [2.318, 12.128, 10.17], [10.796, 9.96, 14.462], [3.331, 1.989, 5.956], [11.819, 13.579, 8.761], [10.568, 1.436, 1.526], [13.935, 13.388, 5.716], [11.921, 4.1, 11.936], [9.453, 9.101, 3.487], [12.51, 2.303, 0.595], [0.681, 11.974, 13.1], [10.257, 10.596, 8.152], [2.067, 0.407, 0.561], [1.147, 6.178, 12.417], [5.367, 9.977, 10.48], [10.328, 12.59, 2.924], [5.172, 11.82, 14.103], [4.229, 0.389, 12.245], [0.523, 4.911, 9.112], [8.415, 14.569, 9.631], [13.669, 10.521, 9.86], [5.186, 2.576, 0.75], [5.885, 3.336, 9.715], [9.608, 3.789, 9.137], [5.425, 3.409, 4.157], [12.342, 11.413, 0.914], [12.988, 0.989, 13.352], [10.801, 8.79, 11.013], [13.424, 0.152, 7.599], [0.696, 6.882, 10.207], [3.15, 9.438, 1.502], [13.58, 13.994, 2.284], [4.432, 12.057, 5.472], [10.592, 3.203, 5.542], [3.19, 8.44, 4.603], [11.397, 1.798, 11.831]]}}, "structure_as_vasp_had_left_it": {"cubic_cell_side_angstrom": 14.655, "positions_angstrom": {"As": [[7.076, 8.586, 7.856], [5.757, 5.764, 4.902], [7.438, 11.05, 14.423], [8.684, 7.837, 1.548], [11.797, 4.909, 9.602], [3.638, 9.931, 13.856], [3.546, 3.294, 9.387], [2.036, 0.361, 12.689], [13.258, 12.782, 10.566], [1.107, 10.461, 11.198], [11.538, 0.025, 3.281], [5.645, 2.83, 13.0], [4.713, 12.072, 2.898], [8.271, 3.28, 5.862], [10.796, 2.21, 7.76], [0.845, 9.186, 5.091], [4.58, 6.176, 14.159], [4.53, 0.248, 0.522], [0.277, 0.254, 4.102], [6.224, 5.541, 8.695], [12.064, 10.168, 12.463], [4.271, 9.721, 6.344]], "Se": [[7.63, 2.642, 3.665], [10.013, 5.21, 14.649], [8.155, 13.325, 2.462], [8.007, 2.116, 12.787], [0.65, 8.136, 13.612], [11.877, 6.552, 14.619], [1.916, 12.569, 5.823], [7.487, 14.515, 6.269], [6.531, 10.8, 8.61], [1.14, 2.681, 12.283], [5.347, 8.274, 13.328], [0.436, 7.084, 1.125], [2.397, 4.077, 5.259], [1.689, 1.346, 7.464], [2.494, 11.567, 2.174], [10.126, 11.703, 6.066], [7.755, 14.628, 11.858], [4.536, 5.669, 7.01], [12.724, 7.486, 6.725], [11.92, 6.691, 4.67], [4.694, 6.463, 10.36], [14.494, 10.691, 0.355], [3.048, 0.943, 9.426], [7.845, 12.206, 5.786], [6.417, 8.953, 5.535], [5.129, 6.444, 1.899], [13.773, 5.234, 0.697], [11.261, 12.377, 11.862], [6.562, 5.156, 13.323], [9.486, 8.498, 7.609], [12.953, 3.186, 8.4], [13.855, 2.379, 4.48], [8.609, 8.689, 12.04], [6.452, 14.621, 8.324], [9.077, 5.567, 2.167], [0.418, 7.308, 6.539], [7.904, 10.95, 12.047], [8.049, 5.701, 5.512], [3.068, 3.843, 11.764], [3.729, 8.456, 9.578], [6.334, 8.401, 2.074], [11.692, 8.64, 3.368], [1.012, 3.47, 3.448], [8.182, 13.346, 0.112], [1.306, 10.64, 6.967], [4.586, 14.47, 3.003], [2.263, 12.157, 10.247], [10.738, 9.92, 14.478], [3.342, 2.021, 5.908], [11.817, 13.622, 8.812], [10.645, 1.389, 1.444], [13.849, 13.441, 5.748], [11.945, 4.184, 11.905], [9.397, 9.092, 3.505], [12.608, 2.231, 0.536], [0.627, 11.933, 13.146], [10.216, 10.648, 8.169], [2.12, 0.325, 0.461], [1.2, 6.141, 12.416], [5.302, 9.993, 10.463], [10.328, 12.582, 2.944], [5.13, 11.805, 14.222], [4.315, 0.381, 12.169], [0.609, 4.882, 9.1], [8.473, 14.595, 9.657], [13.634, 10.499, 9.881], [5.193, 2.581, 0.715], [5.956, 3.348, 9.692], [9.653, 3.858, 9.085], [5.462, 3.384, 4.118], [12.302, 11.349, 0.938], [13.032, 0.999, 13.223], [10.712, 8.78, 11.016], [13.482, 0.161, 7.686], [0.697, 6.85, 10.212], [3.106, 9.394, 1.564], [13.615, 13.925, 2.328], [4.41, 12.063, 5.467], [10.626, 3.183, 5.519], [3.124, 8.435, 4.67], [11.401, 1.892, 11.795]]}}, "notes_on_the_results": {"why_null": "Values of youngs_modulus_gpa, bulk_modulus_gpa and shear_modulus_gpa that aren't known to be sound are left out."}, "run_times": ["melt and quench on a learned NEP in LAMMPS, and an anneal on PET-MAD-S 1.6, 6 runs (97 to 104 atoms): 1,026 to 1,146 s each on 4 vCPUs (AMD EPYC).", "r²SCAN+rVV10 relaxation in our DFT code, 6 runs (97 to 104 atoms): 126 to 339 s each on 8 vCPUs (AMD EPYC).", "r²SCAN optical spectrum and HSE06 levels in our DFT code, 6 runs (97 to 104 atoms): 139 to 216 s each on 16 vCPUs (AMD EPYC)."]}